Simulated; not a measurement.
{"formula": "Tl4Y3BiS8", "space_group": "R-3m", "property": "spin–orbit splittings at the band edges", "method": {"name": "r²SCAN with spin–orbit coupling", "program": "dft", "known_error": "In our tests on 11 semiconductors with no atom heavier than tellurium, r²SCAN's split-off energies were typically 5% under the measured ones (in Carrier and Wei, arXiv:cond-mat/0403409), while its gaps are usually too narrow, and its spin splittings have had only one test against measurement (Sakano et al., arXiv:1205.3005)."}, "notes": ["The bands, and so the gap, were made self-consistent with spin–orbit coupling, with no atom moved.", "The crystal has an inversion, which with time reversal keeps every level twofold, so no band's spins are split.", "Coordinates of k are in the reciprocal axes of the conventional cell.", "The remaining notes are on the crystal's structure and ground state.", "Without spin–orbit coupling, the gap in r²SCAN+rVV10 of a compound of Pb, Bi or Po can be far wider than the real one, as it is in PbTe and Bi₂Te₃.", "With spin–orbit coupling a gap in r²SCAN+rVV10 is usually too narrow, so it needn't be nearer the real one than the gap without."], "caution": "Some of these results are doubtful; see the notes after them.", "structure": {"cell": {"a": 8.046, "c": 22.292}, "sites": [["Tl", "3a", 0, 0, 0], ["Tl", "9e", 0.5, 0, 0], ["Y", "9d", 0.5, 0, 0.5], ["Bi", "3b", 0, 0, 0.5], ["S", "6c", 0, 0, 0.2332], ["S", "18h", 0.1632, 0.8368, 0.0989]], "relaxed_in": "r²SCAN+rVV10", "starting_structure": "a calculated one from the Alexandria database"}, "values": {"r²SCAN_gap_without_the_coupling_eV": 1.29, "r²SCAN_gap_with_the_coupling_eV": 0.61, "valence_top_at": "zone-boundary point k = (0, 0, 1.5)", "conduction_bottom_at": "Γ", "valence_spin_splitting_meV": 0, "valence_spin_splitting_coefficient_α_eV_Å": 0, "conduction_spin_splitting_meV": 0, "conduction_spin_splitting_coefficient_α_eV_Å": 0}, "ground_state": {"method": "r²SCAN+rVV10", "program": "dft", "energy_above_hull_meV_per_atom": 0, "magnetic_order": "none"}, "notes_on_the_results": {"notes": ["In so narrow a gap the coupling may have inverted the bands, which this calculation doesn't check.", "Without the coupling, the conduction edge at Γ has three levels within 445 meV. With it, the second pair of levels there lies 777 meV higher than the first, and the third 1.08 eV higher. The closest fit to one threefold level has a split-off energy of 868 meV. That doesn't count as a value, since levels so far apart may be unrelated, and fit by chance.", "Without the coupling, the valence edge isn't a threefold level that lies clear of the other bands, so it gets no split-off energy."]}, "run_times": {"this_property": ["r²SCAN single point, 2 runs (16 atoms): 11 s (25 k-points) and 25 s (100 k-points) on 4 vCPUs (Intel Xeon).", "r²SCAN single point with band energies (16 atoms, 25 k-points, bands at 35 k-points): 11 s on 16 vCPUs (Intel Xeon).", "r²SCAN single point with band energies, 2 runs (16 atoms, 25 k-points): 12 s (bands at 7 k-points) and 15 s (bands at 13 k-points) on 4 vCPUs (Intel Xeon).", "r²SCAN+SOC single point with band energies (16 atoms, 25 k-points, with a search for the band edges over many further k-points): 19 s on 16 vCPUs (Intel Xeon).", "Together these used 12 vCPU-minutes."]}}